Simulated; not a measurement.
{"formula": "Tl4Nb2O7", "space_group": "P-3m1", "property": "one free layer's structure and bands, and the energy to peel it off the crystal", "method": {"name": "r²SCAN+rVV10, with HSE06 for the gap that is marked so", "program": "dft", "known_error": "In our tests its exfoliation energies lay within the wide scatter of measurements for three crystals and 35% under the one measurement for a fourth, the gaps of 11 monolayers were on average a fifth narrower than tunnelling spectra give on a substrate (which itself narrows them), and the ionisation energies of three dichalcogenides were within 0.15 eV of the usual values on a substrate, so that with the narrow gaps their affinities came out 0.4 to 0.6 eV too large, while wide-gap BN's ionisation energy was 1.5 eV too small. Those tests were all without HSE06."}, "notes": ["The layer's other figures leave out spin–orbit coupling.", "The layer was relaxed with about 14 Å of vacuum between its images, keeping its symmetry, and wasn't tested for distortions or unstable vibrations. Its cell is converged to about 0.3% by its stress, with any steps made between relaxations in fixed cells.", "The space group and the ground state are the bulk crystal's, as are the sizes of the errors in the later notes, though their warnings about the method hold for the layer too.", "The remaining notes are on the crystal's structure and ground state.", "The gap in r²SCAN+rVV10 is typically 20 to 30% too narrow, by our tests."], "caution": "Some of these results are doubtful; see the notes after them.", "structure": {"free_layer": {"layer_group_in_its_standard_setting": "p-3m1", "cell": {"a": 6.073, "b": 6.073, "gamma": 120.0}, "columns": ["element", "x", "y", "height_Å"], "atoms": [["Tl", 0.3333, 0.6667, -4.206], ["Tl", 0.3333, 0.6667, -0.721], ["Tl", 0.6667, 0.3333, 0.721], ["Tl", 0.6667, 0.3333, 4.206], ["Nb", 0.0, 0.0, -1.927], ["Nb", 0.0, 0.0, 1.927], ["O", 0.1656, 0.3311, -2.473], ["O", 0.1656, 0.8345, -2.473], ["O", 0.6689, 0.8345, -2.473], ["O", 0.0, 0.0, 0.0], ["O", 0.3311, 0.1656, 2.473], ["O", 0.8345, 0.1656, 2.473], ["O", 0.8345, 0.6689, 2.473]], "relaxed_in": "r²SCAN+rVV10"}, "bulk_crystal": {"cell": {"a": 6.131, "c": 7.877}, "sites": [["Tl", "2d", "1/3", "2/3", 0.1034], ["Tl", "2d", "1/3", "2/3", 0.5726], ["Nb", "2c", 0, 0, 0.2443], ["O", "1a", 0, 0, 0], ["O", "6i", 0.1636, 0.8364, 0.3161]], "relaxed_in": "r²SCAN+rVV10", "starting_structure": "a calculated one, made by putting other elements into a structure from the Materials Project or the Crystallography Open Database and relaxing it with the learned potential PET-OMat"}}, "values": {"exfoliation_energy_meV_per_Å2": 40.6, "exfoliation_energy_meV_per_atom": 102, "exfoliation_energy_without_relaxing_the_layer_meV_per_Å2": 58.9, "layer_band_gap_eV": 3.13, "layer_gap_is_direct": false, "layer_least_direct_gap_eV": 3.41, "layer_valence_top_at": "Γ", "layer_conduction_bottom_at": "K", "layer_band_gap_hse06_eV": 3.54, "layer_band_gap_with_spin_orbit_eV": 3.01, "layer_ionisation_energy_eV": 5.68, "layer_electron_affinity_eV": 2.55, "layer_magnetic_order": "none", "layer_thickness_between_outermost_nuclei_Å": 8.41, "layer_strain_when_freed_percent": -0.9, "layer_spacing_in_the_crystal_Å": 7.88, "shortest_contact_between_layers_Å": 3.19}, "ground_state": {"method": "r²SCAN+rVV10", "program": "dft", "energy_above_hull_meV_per_atom": 47, "magnetic_order": "none"}, "notes_on_the_results": {"notes": ["Where the edges lie is less sure than the gap, since other valleys may come close.", "In HSE06, by the DFT code, at the same positions and without spin–orbit coupling, the layer's gap is 3.54 eV, indirect by 0.45 eV. The crystal's gap in HSE06 is 3.04 eV.", "In the DFT code's r²SCAN+rVV10, the layer's gap is 3.01 eV with spin–orbit coupling and 3.13 eV without.", "The shortest contact between the crystal's layers is Tl–O, which may be partly a chemical bond, unlike those in the van der Waals crystals of our tests."]}, "run_times": {"this_property": ["r²SCAN+rVV10 single point, 4 runs (13 atoms): from 10 s (4×4×4 k-mesh) to 18 s (16 k-points, cell with vacuum) on 4 vCPUs (Intel Xeon), summing to 54 s.", "r²SCAN+rVV10 single point (13 atoms, 4×4×4 k-mesh): 7 s on 16 vCPUs (Intel Xeon).", "r²SCAN+rVV10 relaxation in a fixed cell, 3 runs (13 atoms, 16 k-points, cell with vacuum): from 7 s (7 steps) to 11 s (6 steps) on 16 vCPUs, summing to 26 s.", "r²SCAN+rVV10 single point with band energies, 6 runs (13 atoms, 16 k-points, cell with vacuum): from 6 s (bands at 27 k-points) to 15 s (bands at 42 k-points) on 16 vCPUs, summing to 56 s.", "HSE06 single point with band energies, 2 runs (13 atoms): 9 s (36 k-points, bands at 1 k-point) and 35 s (9 k-points, bands at 2 k-points, cell with vacuum) on 16 vCPUs.", "r²SCAN+rVV10+SOC single point with band energies, 2 runs (13 atoms, 16 k-points, cell with vacuum): 7 s (with a search for the band edges over many further k-points) and 32 s (bands at 9 k-points) on 16 vCPUs.", "Together these used 49 vCPU-minutes."]}}